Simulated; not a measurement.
{"series": "Guests in place of Cu at the coincidence interface of Al-terminated θ-CuAl2(001) with two sheets of graphene", "what_changes": "the guest", "about": "These values are gathered from the members' own records, and the series may have further members that aren't given here. A pair of members is compared in the methods that have both. The methods disagree on it if two put it in opposite orders, each by more than any stated margin, and it's otherwise too close to tell if one is within that margin. Signs are counted likewise. A percentage is null where the mean size is within the margin. Agreement between methods doesn't show that they're right.", "quantities": [{"quantity": "segregation energy, in eV: the guest's lowest form at the interface less its lowest in the bulk, so negative where it's bound", "methods_and_checks": ["r²SCAN+rVV10 relaxations, from a learned potential's search, with the other methods as single points on those structures, scaled to their own lattices. They're at 0 K, with one guest in a small periodic cell. A guest is kept to its named sort of site, in the bulk too, though it may prefer another. In our tests on 6 cases at interfaces, twice the area moved the lowest segregation energy by 0.04 eV on average (8% of the mean size, and at most 0.11 eV), and the change in the work of separation by 0.07 eV on average (8% of the mean size, and at most 0.18 eV). Harder searches on other potentials found a form over 0.05 eV lower, in the bulk or at the interface, in none of 20 random cases, and on the faces in 4 of 20. None of those tests had a compound wire or SiO2. Too few measurements could be compared to pass or fail our segregation energies at interfaces. Against the only one, a loosely measured enthalpy at Al's interface with Al₂O₃, r²SCAN bound the guest too weakly, by 57% of the measured size."], "members": [{"member": "Mg in place of Cu", "note": "In RPBE+D4, at the interface, the program questioned a state or an energy (dispersion_reference_change).", "r²SCAN+rVV10": -0.34, "rev-vdW-DF2": -0.27, "RPBE+D4": -0.65}, {"member": "Al in place of Cu", "note": "In RPBE+D4, at the interface, the program questioned a state or an energy (dispersion_reference_change).", "r²SCAN+rVV10": -0.07, "rev-vdW-DF2": -0.05, "RPBE+D4": -0.07}, {"member": "Si in place of Cu", "note": "In RPBE+D4, at the interface, the program questioned a state or an energy (dispersion_reference_change).", "r²SCAN+rVV10": -0.05, "rev-vdW-DF2": -0.06, "RPBE+D4": -0.02}, {"member": "P in place of Cu", "note": "In RPBE+D4, at the interface, the program questioned a state or an energy (dispersion_reference_change).", "r²SCAN+rVV10": -0.73, "rev-vdW-DF2": -0.63, "RPBE+D4": -0.51}, {"member": "S in place of Cu", "note": "In RPBE+D4, at the interface, the program questioned a state or an energy (dispersion_reference_change).", "r²SCAN+rVV10": -1.82, "rev-vdW-DF2": -1.52, "RPBE+D4": -2.12}, {"member": "Cl in place of Cu", "note": "In RPBE+D4, at the interface, the program questioned a state or an energy (dispersion_reference_change).", "r²SCAN+rVV10": -2.46, "rev-vdW-DF2": -2.13, "RPBE+D4": -2.81}, {"member": "Ti in place of Cu", "note": "A form that counts at the interface moves three or more of the host's atoms by over 0.6 Å in this narrow cell, so its energy may depend on the coverage. In RPBE+D4, at the interface, the program questioned a state or an energy (dispersion_reference_change).", "r²SCAN+rVV10": -0.32, "rev-vdW-DF2": -0.07, "RPBE+D4": -0.65}, {"member": "Mn in place of Cu", "note": "In RPBE+D4, at the interface, the program questioned a state or an energy (dispersion_reference_change).", "r²SCAN+rVV10": 0.25, "rev-vdW-DF2": 0.18, "RPBE+D4": 0.06}, {"member": "Co in place of Cu", "note": "In RPBE+D4, at the interface, the program questioned a state or an energy (dispersion_reference_change).", "r²SCAN+rVV10": -0.09, "rev-vdW-DF2": -0.1, "RPBE+D4": -0.12}, {"member": "Zn in place of Cu", "note": "In RPBE+D4, at the interface, the program questioned a state or an energy (dispersion_reference_change).", "r²SCAN+rVV10": -0.08, "rev-vdW-DF2": -0.08, "RPBE+D4": -0.14}, {"member": "Ge in place of Cu", "note": "In RPBE+D4, at the interface, the program questioned a state or an energy (dispersion_reference_change).", "r²SCAN+rVV10": -0.4, "rev-vdW-DF2": -0.37, "RPBE+D4": -0.4}, {"member": "Zr in place of Cu", "note": "A form at the interface that relaxed about 0.1 eV lower isn't counted, since in it the host slid or rebuilt. In RPBE+D4, at the interface, the program questioned a state or an energy (dispersion_reference_change).", "r²SCAN+rVV10": -1.25, "rev-vdW-DF2": -0.94, "RPBE+D4": -1.64}, {"member": "Ru in place of Cu", "note": "In RPBE+D4, at the interface, the program questioned a state or an energy (dispersion_reference_change).", "r²SCAN+rVV10": -0.21, "rev-vdW-DF2": -0.19, "RPBE+D4": -0.33}, {"member": "Ag in place of Cu", "note": "In RPBE+D4, at the interface, the program questioned a state or an energy (dispersion_reference_change).", "r²SCAN+rVV10": -0.43, "rev-vdW-DF2": -0.34, "RPBE+D4": -0.49}, {"member": "Sn in place of Cu", "note": "In RPBE+D4, at the interface, the program questioned a state or an energy (dispersion_reference_change).", "r²SCAN+rVV10": -1.16, "rev-vdW-DF2": -1.0, "RPBE+D4": -1.26}, {"member": "W in place of Cu", "note": "In RPBE+D4, at the interface, the program questioned a state or an energy (dispersion_reference_change).", "r²SCAN+rVV10": -0.09, "rev-vdW-DF2": -0.05, "RPBE+D4": -0.27}], "agreement": {"margin": 0.05, "all methods": {"on_each_member's_sign": {"agree": 13, "disagree": 0, "too_close_to_tell": 3}, "on_each_pair's_order": {"agree": 94, "disagree": 8, "too_close_to_tell": 18}}, "rev-vdW-DF2 against r²SCAN+rVV10": {"on_each_member's_sign": {"agree": 13, "disagree": 0, "too_close_to_tell": 3}, "on_each_pair's_order": {"agree": 101, "disagree": 2, "too_close_to_tell": 17}, "mean_difference": 0.102, "mean_absolute_difference_as_percent_of_the_mean_size": 18.6, "mean_absolute_difference_in_changes_between_members_as_percent_of_their_mean_size": 18.7}, "RPBE+D4 against r²SCAN+rVV10": {"on_each_member's_sign": {"agree": 15, "disagree": 0, "too_close_to_tell": 1}, "on_each_pair's_order": {"agree": 101, "disagree": 6, "too_close_to_tell": 13}, "mean_difference": -0.136, "mean_absolute_difference_as_percent_of_the_mean_size": 27.4, "mean_absolute_difference_in_changes_between_members_as_percent_of_their_mean_size": 25.2}}}, {"quantity": "change in the ideal work of separation, in eV for each guest, when the interface is parted into two free faces, with the guest on the face of the wire", "methods_and_checks": ["r²SCAN+rVV10 relaxations, from a learned potential's search, with the other methods as single points on those structures, scaled to their own lattices. They're at 0 K, with one guest in a small periodic cell. A guest is kept to its named sort of site, in the bulk too, though it may prefer another. In our tests on 6 cases at interfaces, twice the area moved the lowest segregation energy by 0.04 eV on average (8% of the mean size, and at most 0.11 eV), and the change in the work of separation by 0.07 eV on average (8% of the mean size, and at most 0.18 eV). Harder searches on other potentials found a form over 0.05 eV lower, in the bulk or at the interface, in none of 20 random cases, and on the faces in 4 of 20. None of those tests had a compound wire or SiO2. This sort missed its lab check, of the sign of a guest's effect on adhesion. With the guest in the lowest form that counted on either face, r²SCAN (in some cases r²SCAN+rVV10) had the right sign in 12 of 13 cases where it lowers a measured adhesion, and in 6 of 11 where it raises one (3 of 11 before we found values on oxides' faces unsound, and stopped counting them). With the guest kept on the wire's face those were 9 of 13 and 9 of 11. Most of the measurements are loose, and a bare face can be far more reactive than a real one."], "members": [{"member": "Mg in place of Cu", "note": "In RPBE+D4, at the interface, the program questioned a state or an energy (dispersion_reference_change). A form on the faces that relaxed about 0.8 eV lower isn't counted, since in it the guest or a host's atom moved to the other element's site. A form that counts on the faces moves three or more of the host's atoms by over 0.6 Å in this narrow cell, so its energy may depend on the coverage. A form on the C that relaxed about 2.4 eV lower than the one given there isn't counted, since in it the guest or a host's atom moved to the other element's site. In RPBE+D4, on the faces, the program questioned a state or an energy (dispersion_reference_change).", "r²SCAN+rVV10": -0.07, "rev-vdW-DF2": -0.01, "RPBE+D4": -0.2}, {"member": "Al in place of Cu", "note": "In RPBE+D4, at the interface, the program questioned a state or an energy (dispersion_reference_change). In RPBE+D4, on the faces, the program questioned a state or an energy (dispersion_reference_change).", "r²SCAN+rVV10": 0.03, "rev-vdW-DF2": 0.02, "RPBE+D4": 0.03}, {"member": "Si in place of Cu", "note": "In RPBE+D4, at the interface, the program questioned a state or an energy (dispersion_reference_change). In RPBE+D4, on the faces, the program questioned a state or an energy (dispersion_reference_change).", "r²SCAN+rVV10": 0.0, "rev-vdW-DF2": -0.02, "RPBE+D4": -0.03}, {"member": "P in place of Cu", "note": "In RPBE+D4, at the interface, the program questioned a state or an energy (dispersion_reference_change). In RPBE+D4, on the faces, the program questioned a state or an energy (dispersion_reference_change).", "r²SCAN+rVV10": -0.38, "rev-vdW-DF2": -0.28, "RPBE+D4": -0.28}, {"member": "S in place of Cu", "note": "In RPBE+D4, at the interface, the program questioned a state or an energy (dispersion_reference_change). In RPBE+D4, on the faces, the program questioned a state or an energy (dispersion_reference_change).", "r²SCAN+rVV10": -0.28, "rev-vdW-DF2": -0.23, "RPBE+D4": -0.26}, {"member": "Cl in place of Cu", "note": "In RPBE+D4, at the interface, the program questioned a state or an energy (dispersion_reference_change). In RPBE+D4, on the faces, the program questioned a state or an energy (dispersion_reference_change).", "r²SCAN+rVV10": -0.61, "rev-vdW-DF2": -0.5, "RPBE+D4": -0.65}, {"member": "Ti in place of Cu", "note": "A form that counts at the interface moves three or more of the host's atoms by over 0.6 Å in this narrow cell, so its energy may depend on the coverage. In RPBE+D4, at the interface, the program questioned a state or an energy (dispersion_reference_change). A form that counts on the faces moves three or more of the host's atoms by over 0.6 Å in this narrow cell, so its energy may depend on the coverage. In RPBE+D4, on the faces, the program questioned a state or an energy (dispersion_reference_change).", "r²SCAN+rVV10": -0.13, "rev-vdW-DF2": -0.1, "RPBE+D4": -0.05}, {"member": "Mn in place of Cu", "note": "In RPBE+D4, at the interface, the program questioned a state or an energy (dispersion_reference_change). In RPBE+D4, on the faces, the program questioned a state or an energy (dispersion_reference_change).", "r²SCAN+rVV10": -0.03, "rev-vdW-DF2": -0.04, "RPBE+D4": -0.04}, {"member": "Co in place of Cu", "note": "In RPBE+D4, at the interface, the program questioned a state or an energy (dispersion_reference_change). In RPBE+D4, on the faces, the program questioned a state or an energy (dispersion_reference_change).", "r²SCAN+rVV10": -0.04, "rev-vdW-DF2": -0.03, "RPBE+D4": -0.04}, {"member": "Zn in place of Cu", "note": "In RPBE+D4, at the interface, the program questioned a state or an energy (dispersion_reference_change). In RPBE+D4, on the faces, the program questioned a state or an energy (dispersion_reference_change).", "r²SCAN+rVV10": 0.03, "rev-vdW-DF2": 0.02, "RPBE+D4": 0.03}, {"member": "Ge in place of Cu", "note": "In RPBE+D4, at the interface, the program questioned a state or an energy (dispersion_reference_change). In RPBE+D4, on the faces, the program questioned a state or an energy (dispersion_reference_change).", "r²SCAN+rVV10": -0.04, "rev-vdW-DF2": -0.03, "RPBE+D4": 0.0}, {"member": "Zr in place of Cu", "note": "A form at the interface that relaxed about 0.1 eV lower isn't counted, since in it the host slid or rebuilt. In RPBE+D4, at the interface, the program questioned a state or an energy (dispersion_reference_change). In RPBE+D4, on the faces, the program questioned a state or an energy (dispersion_reference_change).", "r²SCAN+rVV10": -0.16, "rev-vdW-DF2": -0.11, "RPBE+D4": 0.0}, {"member": "Ru in place of Cu", "note": "In RPBE+D4, at the interface, the program questioned a state or an energy (dispersion_reference_change). In RPBE+D4, on the faces, the program questioned a state or an energy (dispersion_reference_change).", "r²SCAN+rVV10": -0.02, "rev-vdW-DF2": 0.0, "RPBE+D4": 0.02}, {"member": "Ag in place of Cu", "note": "In RPBE+D4, at the interface, the program questioned a state or an energy (dispersion_reference_change). In RPBE+D4, on the faces, the program questioned a state or an energy (dispersion_reference_change).", "r²SCAN+rVV10": 0.04, "rev-vdW-DF2": 0.04, "RPBE+D4": 0.11}, {"member": "Sn in place of Cu", "note": "In RPBE+D4, at the interface, the program questioned a state or an energy (dispersion_reference_change). In RPBE+D4, on the faces, the program questioned a state or an energy (dispersion_reference_change).", "r²SCAN+rVV10": -0.34, "rev-vdW-DF2": -0.28, "RPBE+D4": -0.27}, {"member": "W in place of Cu", "note": "In RPBE+D4, at the interface, the program questioned a state or an energy (dispersion_reference_change). In RPBE+D4, on the faces, the program questioned a state or an energy (dispersion_reference_change).", "r²SCAN+rVV10": -0.05, "rev-vdW-DF2": -0.02, "RPBE+D4": 0.07}], "agreement": {"margin": 0.05, "all methods": {"on_each_member's_sign": {"agree": 4, "disagree": 0, "too_close_to_tell": 12}, "on_each_pair's_order": {"agree": 63, "disagree": 2, "too_close_to_tell": 55}}, "rev-vdW-DF2 against r²SCAN+rVV10": {"on_each_member's_sign": {"agree": 6, "disagree": 0, "too_close_to_tell": 10}, "on_each_pair's_order": {"agree": 77, "disagree": 0, "too_close_to_tell": 43}, "mean_difference": 0.03, "mean_absolute_difference_as_percent_of_the_mean_size": 25.8, "mean_absolute_difference_in_changes_between_members_as_percent_of_their_mean_size": 23.2}, "RPBE+D4 against r²SCAN+rVV10": {"on_each_member's_sign": {"agree": 5, "disagree": 0, "too_close_to_tell": 11}, "on_each_pair's_order": {"agree": 70, "disagree": 2, "too_close_to_tell": 48}, "mean_difference": 0.0306, "mean_absolute_difference_as_percent_of_the_mean_size": 40.4, "mean_absolute_difference_in_changes_between_members_as_percent_of_their_mean_size": 41.5}}}]}